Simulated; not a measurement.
{"formula": "Tl3V5O14", "space_group": "P31m", "property": "second-order optical susceptibility", "method": {"name": "r²SCAN perturbation theory to third order, for the electrons at low frequency with the ions held", "program": "The DFT code, with our own scripts for the figures over directions", "known_error": "In our tests on 17 crystals with gaps over 1.5 eV in r²SCAN, a main entry was typically 15% from the one measured with infrared light and at worst 3 times it, in NaNO₂, and small entries were far rougher."}, "notes": ["The response has local fields but no excitons, and keeps r²SCAN's own gap, which is about 2.1 eV on its k-mesh, though a mesh can miss the band edges.", "d is half of χ⁽²⁾, in Voigt's notation with x along a and z along c. Symmetry, and Kleinman's at low frequency, gives the entries that aren't listed, and all change sign in the inverted crystal.", "A powder's d is Kurtz and Perry's root mean square over orientations, which ignores phase matching. The largest d is a size, without its sign.", "The tests that give the known error had no compound of Tl.", "The values leave out spin–orbit coupling.", "The remaining notes are on the crystal's structure and ground state.", "In our tests on thirteen oxides of pentavalent V, the gap in r²SCAN was from 13% narrower than the measured one to 30% wider, and more often wider."], "structure": {"cell": {"a": 8.685, "c": 5.183}, "sites": [["Tl", "3c", 0.3889, 0, 0], ["V", "2b", "1/3", "2/3", 0.4713], ["V", "3c", 0.7719, 0, 0.4792], ["O", "2b", "1/3", "2/3", 0.7857], ["O", "3c", 0.1676, 0, 0.409], ["O", "3c", 0.7539, 0, 0.7856], ["O", "6d", 0.1688, 0.7072, 0.3558]], "relaxed_in": "r²SCAN", "starting_structure": "a measured one from the Crystallography Open Database"}, "values": {"powder_d_pm_per_V": 17.8, "largest_d_with_pump_and_harmonic_polarised_alike_pm_per_V": 22.1, "light_polarised_for_that_d": "at θ = 55° from z and φ = 60° from x", "d_pm_per_V": {"d31": -17.6, "d33": -3.24, "d11": 2.18}, "refractive_indices_for_light_polarised": {"across c": 2.335, "along c": 1.994}, "miller_ratio_pm_per_V": 0.286}, "ground_state": {"method": "r²SCAN", "program": "dft", "energy_above_hull_meV_per_atom": 0, "magnetic_order": "none"}, "notes_on_the_results": {"notes": ["Miller's ratio is the powder's d over the cube of the mean linear susceptibility. The run bounds its own numerical error at 0.01 pm/V in an entry of d."]}, "run_times": {"this_property": ["r²SCAN DFPT Raman tensors and χ⁽²⁾ with their ground state (22 atoms, 45 k-points, further k-points of its own for the field's response): 46 s on 16 vCPUs (AMD EPYC)."]}}